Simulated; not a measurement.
{"material": "amorphous Nb₀.₉Nd₀.₁O₂.₄ on 4H-SiC", "family": "amorphous insulators on GaN and silicon carbide", "design": {"channel": "4H-SiC", "host": "Nb", "guest": "Nd", "share": 0.1, "nitrogen": 0}, "what": "one periodic stack of amorphous Nb₀.₉Nd₀.₁O₂.₄ and 4H-SiC(0001), with two interfaces", "formula": "Nb25Nd3C120H24O79Si120", "method": "Quenched from the melt with the learned potential PET-MAD, and partly relaxed in r²SCAN (our DFT code) with the channel's inner planes held. The barriers use this stack's line-up, HSE06 edges for the channel, and dielectric-dependent PBE0 edges for the vibrating glass. The channel is two mirrored halves, whose backs are capped with hydrogen and face each other across a gap.", "check_against_measurements": {"summary": "Barriers for holes were compared with 18 photoemission values from three groups, mostly of simple oxides on GaN. A change of insulator within one group's values was 0.63 eV off, against 1.03 eV for predicting no change, but among the metal oxides alone it was hardly better than predicting no change. Barriers for electrons failed the same check (1.6 eV off, no better than no change), and oxynitrides, the interface's own dipole and the other properties are unchecked.", "properties": {"barrier for holes": {"bar": "missed, with an error in a change of 0.63 eV, where 0.5 was allowed and predicting no change gives 1.03", "least_change_taken_as_resolved": "0.65 eV"}}, "failed": {"barrier for electrons": "an error in a change of 1.63 eV, against a bar of 0.50 and 1.60 for predicting no change"}}, "known_limit": "Against 12 measured cases on GaN and SiC, ten of this method's conduction edges were within about 0.8 eV, as often high as low. MgO's was about 3 eV too low, and that of an oxide of Al and Ti 1.5 eV too high. So a change in the barrier for electrons between insulators was no better than predicting none. Where our DFT code holds a lanthanide's 4f shell in the core, it uses pslibrary's PAW files with an added f projector. That projector was set by agreement with VASP, so a repeat in VASP isn't wholly independent.", "caveats": ["The learned potential treated Nd as La. DFT has Nd with its 4f shell in the core, so the edges leave out any 4f levels.", "By our own rule, a cell is partly crystallised if its cations' strongest Bragg peak is over half a perfect crystal's. Glassy ones have 0.15 to 0.4 of it, and some lie between.", "The hybrid's gaps of these glasses can miss those of real films by about 2 eV either way. Silica's is 9.9 eV against a measured 8.9 (Afanas'ev and Stesmans, 2000), and MgO's barriers on GaN are 2.3 eV for holes and 0.1 for electrons, against a measured 1.2 and 2.8 (Supardan and colleagues, 2019)."], "quench_ps": 13.8, "partly_crystallised": false, "strongest_bragg_peak_of_the_cations": 0.238, "barriers_ev": {"electrons": -0.359, "holes": 2.607}, "r2scan_gap_at_one_k_point_ev": 1.737, "largest_force_left_ev_angstrom": 0.113, "structure_from_learned_potential": {"lattice_angstrom": [[9.228, 5.328, 0.0], [-9.228, 5.328, 0.0], [0.0, 0.0, 47.563]], "sites_fractional": [["Si", 0.002, 0.5001, 0.5762], ["Si", 0.164, 0.8313, 0.5757], ["Si", 0.0029, 0.0011, 0.576], ["Si", 0.1668, 0.3332, 0.5764], ["Si", 0.3333, 0.6694, 0.5758], ["Si", 0.333, 0.1693, 0.5763], ["Si", 0.503, 0.5039, 0.5762], ["Si", 0.6654, 0.8358, 0.5765], ["Si", 0.5005, 0.0001, 0.5761], ["Si", 0.6659, 0.3337, 0.578], ["Si", 0.8333, 0.6707, 0.5762], ["Si", 0.8349, 0.1703, 0.5762], ["C", 0.1663, 0.6669, 0.5625], ["C", 0.3325, 0.0004, 0.5639], ["C", 0.1669, 0.168, 0.5625], ["C", 0.3337, 0.5014, 0.5637], ["C", 0.4999, 0.8341, 0.5625], ["C", 0.5006, 0.3352, 0.5634], ["C", 0.6678, 0.6703, 0.5626], ["C", 0.8345, 0.0018, 0.5639], ["C", 0.6671, 0.1678, 0.5633], ["C", 0.8343, 0.5019, 0.5643], ["C", 0.0003, 0.8342, 0.5624], ["C", 0.0015, 0.3347, 0.5627], ["Si", 0.1664, 0.6666, 0.5231], ["Si", 0.3331, 0.0001, 0.5236], ["Si", 0.1667, 0.167, 0.5232], ["Si", 0.3333, 0.5001, 0.5236], ["Si", 0.5001, 0.8334, 0.5231], ["Si", 0.5002, 0.3337, 0.5236], ["Si", 0.6668, 0.6673, 0.5233], ["Si", 0.8334, 0.0003, 0.5237], ["Si", 0.6667, 0.167, 0.5236], ["Si", 0.8333, 0.5002, 0.5239], ["Si", 0.9999, 0.8334, 0.5231], ["Si", 0.0002, 0.3335, 0.5232], ["C", 0.1667, 0.5, 0.5101], ["C", 0.3333, 0.8333, 0.5101], ["C", 0.1667, 1.0, 0.5101], ["C", 0.3333, 0.3333, 0.5101], ["C", 0.5, 0.6667, 0.5101], ["C", 0.5, 0.1667, 0.5101], ["C", 0.6667, 0.5, 0.5101], ["C", 0.8333, 0.8333, 0.5101], ["C", 0.6667, 1.0, 0.5101], ["C", 0.8333, 0.3333, 0.5101], ["C", 0.0, 0.6667, 0.5101], ["C", 0.0, 0.1667, 0.5101], ["Si", 0.1667, 0.5, 0.4703], ["Si", 0.3333, 0.8333, 0.4703], ["Si", 0.1667, 1.0, 0.4703], ["Si", 0.3333, 0.3333, 0.4703], ["Si", 0.5, 0.6667, 0.4703], ["Si", 0.5, 0.1667, 0.4703], ["Si", 0.6667, 0.5, 0.4703], ["Si", 0.8333, 0.8333, 0.4703], ["Si", 0.6667, 1.0, 0.4703], ["Si", 0.8333, 0.3333, 0.4703], ["Si", 0.0, 0.6667, 0.4703], ["Si", 0.0, 0.1667, 0.4703], ["C", 0.1667, 0.6667, 0.457], ["C", 0.3333, 0.0, 0.457], ["C", 0.1667, 0.1667, 0.457], ["C", 0.3333, 0.5, 0.457], ["C", 0.5, 0.8333, 0.457], ["C", 0.5, 0.3333, 0.457], ["C", 0.6667, 0.6667, 0.457], ["C", 0.8333, 0.0, 0.457], ["C", 0.6667, 0.1667, 0.457], ["C", 0.8333, 0.5, 0.457], ["C", 0.0, 0.8333, 0.457], ["C", 0.0, 0.3333, 0.457], ["Si", 0.1667, 0.6667, 0.4173], ["Si", 0.3333, 0.0, 0.4173], ["Si", 0.1667, 0.1667, 0.4173], ["Si", 0.3333, 0.5, 0.4173], ["Si", 0.5, 0.8333, 0.4173], ["Si", 0.5, 0.3333, 0.4173], ["Si", 0.6667, 0.6667, 0.4173], ["Si", 0.8333, 0.0, 0.4173], ["Si", 0.6667, 0.1667, 0.4173], ["Si", 0.8333, 0.5, 0.4173], ["Si", 0.0, 0.8333, 0.4173], ["Si", 0.0, 0.3333, 0.4173], ["C", 1.0, 0.5, 0.4042], ["C", 0.1667, 0.8333, 0.4042], ["C", 0.0, 0.0, 0.4042], ["C", 0.1667, 0.3333, 0.4042], ["C", 0.3333, 0.6667, 0.4042], ["C", 0.3333, 0.1667, 0.4042], ["C", 0.5, 0.5, 0.4042], ["C", 0.6667, 0.8333, 0.4042], ["C", 0.5, 1.0, 0.4042], ["C", 0.6667, 0.3333, 0.4042], ["C", 0.8333, 0.6667, 0.4042], ["C", 0.8333, 0.1667, 0.4042], ["Si", 1.0, 0.5, 0.3644], ["Si", 0.1667, 0.8333, 0.3644], ["Si", 0.0, 0.0, 0.3644], ["Si", 0.1667, 0.3333, 0.3644], ["Si", 0.3333, 0.6667, 0.3644], ["Si", 0.3333, 0.1667, 0.3644], ["Si", 0.5, 0.5, 0.3644], ["Si", 0.6667, 0.8333, 0.3644], ["Si", 0.5, 1.0, 0.3644], ["Si", 0.6667, 0.3333, 0.3644], ["Si", 0.8333, 0.6667, 0.3644], ["Si", 0.8333, 0.1667, 0.3644], ["C", 0.1667, 0.6667, 0.3512], ["C", 0.3333, 0.0, 0.3512], ["C", 0.1667, 0.1667, 0.3512], ["C", 0.3333, 0.5, 0.3512], ["C", 0.5, 0.8333, 0.3512], ["C", 0.5, 0.3333, 0.3512], ["C", 0.6667, 0.6667, 0.3512], ["C", 0.8333, 0.0, 0.3512], ["C", 0.6667, 0.1667, 0.3512], ["C", 0.8333, 0.5, 0.3512], ["C", 0.0, 0.8333, 0.3512], ["C", 0.0, 0.3333, 0.3512], ["H", 0.1667, 0.6667, 0.3287], ["H", 0.3333, 0.0, 0.3287], ["H", 0.1667, 0.1667, 0.3287], ["H", 0.3333, 0.5, 0.3287], ["H", 0.5, 0.8333, 0.3287], ["H", 0.5, 0.3333, 0.3287], ["H", 0.6667, 0.6667, 0.3287], ["H", 0.8333, 0.0, 0.3287], ["H", 0.6667, 0.1667, 0.3287], ["H", 0.8333, 0.5, 0.3287], ["H", 0.0, 0.8333, 0.3287], ["H", 0.0, 0.3333, 0.3287], ["Si", 0.9961, 0.4991, 0.0002], ["Si", 0.1593, 0.8304, 1.0], ["Si", 0.9995, 0.0002, 0.0015], ["Si", 0.1625, 0.3333, 0.0001], ["Si", 0.3265, 0.6634, 0.9997], ["Si", 0.3331, 0.165, 0.9988], ["Si", 0.4949, 0.4968, 0.9996], ["Si", 0.6646, 0.8298, 0.001], ["Si", 0.497, 0.0004, 0.9979], ["Si", 0.6626, 0.3284, 0.9988], ["Si", 0.8292, 0.6629, 0.002], ["Si", 0.8303, 0.1577, 0.9987], ["C", 0.1626, 0.6657, 0.0136], ["C", 0.3296, 0.997, 0.0124], ["C", 0.1676, 0.1681, 0.0125], ["C", 0.3299, 0.4985, 0.0132], ["C", 0.4966, 0.8319, 0.0115], ["C", 0.4981, 0.3317, 0.0127], ["C", 0.6616, 0.6626, 0.0134], ["C", 0.8306, 0.9959, 0.0143], ["C", 0.6655, 0.1632, 0.0121], ["C", 0.8286, 0.4952, 0.0132], ["C", 0.9958, 0.8318, 0.0142], ["C", 0.9943, 0.3294, 0.0126], ["Si", 0.1661, 0.6667, 0.0529], ["Si", 0.3329, 0.9996, 0.0524], ["Si", 0.1675, 0.1674, 0.0527], ["Si", 0.3327, 0.4996, 0.0528], ["Si", 0.4992, 0.8336, 0.0523], ["Si", 0.4997, 0.333, 0.0525], ["Si", 0.6656, 0.6658, 0.0531], ["Si", 0.8327, 0.9995, 0.0533], ["Si", 0.6666, 0.1661, 0.0522], ["Si", 0.8323, 0.4985, 0.0529], ["Si", 0.9995, 0.8332, 0.0534], ["Si", 0.9986, 0.3324, 0.0526], ["C", 0.1667, 0.5, 0.0661], ["C", 0.3333, 0.8333, 0.0661], ["C", 0.1667, 1.0, 0.0661], ["C", 0.3333, 0.3333, 0.0661], ["C", 0.5, 0.6667, 0.0661], ["C", 0.5, 0.1667, 0.0661], ["C", 0.6667, 0.5, 0.0661], ["C", 0.8333, 0.8333, 0.0661], ["C", 0.6667, 1.0, 0.0661], ["C", 0.8333, 0.3333, 0.0661], ["C", 0.0, 0.6667, 0.0661], ["C", 0.0, 0.1667, 0.0661], ["Si", 0.1667, 0.5, 0.1059], ["Si", 0.3333, 0.8333, 0.1059], ["Si", 0.1667, 1.0, 0.1059], ["Si", 0.3333, 0.3333, 0.1059], ["Si", 0.5, 0.6667, 0.1059], ["Si", 0.5, 0.1667, 0.1059], ["Si", 0.6667, 0.5, 0.1059], ["Si", 0.8333, 0.8333, 0.1059], ["Si", 0.6667, 1.0, 0.1059], ["Si", 0.8333, 0.3333, 0.1059], ["Si", 0.0, 0.6667, 0.1059], ["Si", 0.0, 0.1667, 0.1059], ["C", 0.1667, 0.6667, 0.1191], ["C", 0.3333, 0.0, 0.1191], ["C", 0.1667, 0.1667, 0.1191], ["C", 0.3333, 0.5, 0.1191], ["C", 0.5, 0.8333, 0.1191], ["C", 0.5, 0.3333, 0.1191], ["C", 0.6667, 0.6667, 0.1191], ["C", 0.8333, 0.0, 0.1191], ["C", 0.6667, 0.1667, 0.1191], ["C", 0.8333, 0.5, 0.1191], ["C", 0.0, 0.8333, 0.1191], ["C", 0.0, 0.3333, 0.1191], ["Si", 0.1667, 0.6667, 0.1588], ["Si", 0.3333, 0.0, 0.1588], ["Si", 0.1667, 0.1667, 0.1588], ["Si", 0.3333, 0.5, 0.1588], ["Si", 0.5, 0.8333, 0.1588], ["Si", 0.5, 0.3333, 0.1588], ["Si", 0.6667, 0.6667, 0.1588], ["Si", 0.8333, 0.0, 0.1588], ["Si", 0.6667, 0.1667, 0.1588], ["Si", 0.8333, 0.5, 0.1588], ["Si", 0.0, 0.8333, 0.1588], ["Si", 0.0, 0.3333, 0.1588], ["C", 1.0, 0.5, 0.1719], ["C", 0.1667, 0.8333, 0.1719], ["C", 0.0, 0.0, 0.1719], ["C", 0.1667, 0.3333, 0.1719], ["C", 0.3333, 0.6667, 0.1719], ["C", 0.3333, 0.1667, 0.1719], ["C", 0.5, 0.5, 0.1719], ["C", 0.6667, 0.8333, 0.1719], ["C", 0.5, 1.0, 0.1719], ["C", 0.6667, 0.3333, 0.1719], ["C", 0.8333, 0.6667, 0.1719], ["C", 0.8333, 0.1667, 0.1719], ["Si", 1.0, 0.5, 0.2117], ["Si", 0.1667, 0.8333, 0.2117], ["Si", 0.0, 0.0, 0.2117], ["Si", 0.1667, 0.3333, 0.2117], ["Si", 0.3333, 0.6667, 0.2117], ["Si", 0.3333, 0.1667, 0.2117], ["Si", 0.5, 0.5, 0.2117], ["Si", 0.6667, 0.8333, 0.2117], ["Si", 0.5, 1.0, 0.2117], ["Si", 0.6667, 0.3333, 0.2117], ["Si", 0.8333, 0.6667, 0.2117], ["Si", 0.8333, 0.1667, 0.2117], ["C", 0.1667, 0.6667, 0.225], ["C", 0.3333, 0.0, 0.225], ["C", 0.1667, 0.1667, 0.225], ["C", 0.3333, 0.5, 0.225], ["C", 0.5, 0.8333, 0.225], ["C", 0.5, 0.3333, 0.225], ["C", 0.6667, 0.6667, 0.225], ["C", 0.8333, 0.0, 0.225], ["C", 0.6667, 0.1667, 0.225], ["C", 0.8333, 0.5, 0.225], ["C", 0.0, 0.8333, 0.225], ["C", 0.0, 0.3333, 0.225], ["H", 0.1667, 0.6667, 0.2475], ["H", 0.3333, 0.0, 0.2475], ["H", 0.1667, 0.1667, 0.2475], ["H", 0.3333, 0.5, 0.2475], ["H", 0.5, 0.8333, 0.2475], ["H", 0.5, 0.3333, 0.2475], ["H", 0.6667, 0.6667, 0.2475], ["H", 0.8333, 0.0, 0.2475], ["H", 0.6667, 0.1667, 0.2475], ["H", 0.8333, 0.5, 0.2475], ["H", 0.0, 0.8333, 0.2475], ["H", 0.0, 0.3333, 0.2475], ["O", 0.5441, 0.7193, 0.658], ["Nb", 0.0797, 0.6331, 0.8439], ["Nb", 0.2892, 0.5056, 0.856], ["O", 0.6467, 0.3115, 0.9646], ["Nb", 0.9623, 0.2648, 0.8373], ["O", 0.3266, 0.6817, 0.6102], ["O", 0.6635, 0.8905, 0.8031], ["O", 0.8046, 0.1939, 0.8647], ["O", 0.4808, 0.8558, 0.8937], ["O", 0.8313, 0.1234, 0.9646], ["O", 0.5794, 0.3495, 0.7029], ["O", 0.1502, 0.686, 0.9233], ["O", 0.3396, 0.8139, 0.6571], ["O", 0.7897, 0.3316, 0.7294], ["O", 0.737, 0.8909, 0.8575], ["Nb", 0.5662, 0.4868, 0.8442], ["O", 0.1398, 0.7997, 0.8711], ["Nb", 0.9995, 0.8448, 0.6393], ["O", 0.1527, 0.3501, 0.9655], ["O", 0.8369, 0.8148, 0.6565], ["O", 0.161, 0.3228, 0.6109], ["Nb", 0.361, 0.338, 0.7869], ["O", 0.8292, 0.7666, 0.7859], ["Nb", 0.2032, 0.1971, 0.6396], ["O", 0.0409, 0.214, 0.6575], ["O", 0.4519, 0.5008, 0.8747], ["O", 0.6783, 0.8308, 0.9659], ["O", 0.553, 0.9946, 0.8441], ["O", 0.1976, 0.5662, 0.7243], ["Nb", 0.1977, 0.9392, 0.8012], ["O", 0.4969, 0.0196, 0.9638], ["O", 0.6451, 0.3877, 0.8606], ["O", 0.6553, 0.8366, 0.611], ["O", 0.951, 0.6272, 0.8167], ["O", 0.5197, 0.3548, 0.8122], ["O", 0.128, 0.5075, 0.6592], ["Nb", 0.4592, 0.8519, 0.8114], ["O", 0.6692, 0.5178, 0.6584], ["O", 0.3557, 0.2995, 0.6603], ["O", 0.4253, 0.0203, 0.7992], ["O", 0.7412, 0.4496, 0.78], ["Nb", 0.9719, 0.7128, 0.9395], ["Nb", 0.6526, 0.65, 0.6391], ["O", 0.0203, 0.4977, 0.6109], ["Nb", 0.8343, 0.963, 0.9441], ["O", 0.6374, 0.6633, 0.9169], ["Nb", 0.1546, 0.4944, 0.9418], ["Nb", 0.8175, 0.8711, 0.818], ["O", 0.4878, 0.4996, 0.9652], ["O", 0.1067, 0.8312, 0.7712], ["O", 0.8376, 0.6002, 0.7343], ["O", 0.52, 0.524, 0.6102], ["Nd", 0.9785, 0.5129, 0.7026], ["O", 0.5021, 0.9903, 0.6102], ["Nb", 0.2113, 0.5687, 0.7623], ["Nb", 0.4951, 0.1701, 0.9387], ["O", 0.4903, 0.329, 0.919], ["Nb", 0.8963, 0.6311, 0.7771], ["O", 0.8337, 0.6927, 0.6106], ["Nb", 0.1806, 0.6731, 0.638], ["Nb", 0.5321, 0.8812, 0.6406], ["O", 0.0003, 0.0108, 0.9672], ["Nb", 0.6701, 0.4049, 0.7361], ["O", 0.1431, 0.809, 0.6104], ["O", 0.4825, 0.3697, 0.7569], ["O", 0.2385, 0.4095, 0.7722], ["O", 0.3492, 0.1662, 0.9646], ["O", 0.3006, 0.505, 0.9176], ["O", 0.8502, 0.1893, 0.6106], ["O", 0.1334, 0.3224, 0.8634], ["O", 0.3664, 0.4441, 0.8235], ["O", 0.2348, 0.6313, 0.8731], ["O", 0.8309, 0.6578, 0.9676], ["Nb", 0.4826, 0.5025, 0.9249], ["O", 0.7929, 0.0173, 0.91], ["O", 0.3245, 0.1746, 0.6105], ["O", 0.6625, 0.3296, 0.6115], ["O", 0.8646, 0.2943, 0.8093], ["O", 0.9329, 0.4688, 0.8642], ["O", 0.8507, 0.5369, 0.9158], ["O", 0.2477, 0.1418, 0.7898], ["O", 0.1434, 0.0099, 0.6571], ["Nd", 0.6356, 0.2263, 0.8218], ["O", 0.3038, 0.6458, 0.9657], ["O", 0.8478, 0.3383, 0.6641], ["O", 0.6558, 0.2016, 0.9101], ["O", 0.3495, 0.0017, 0.9137], ["O", 0.3706, 0.7395, 0.776], ["O", 0.9366, 0.0913, 0.8237], ["O", 0.2401, 0.7947, 0.821], ["O", 0.1288, 0.4914, 0.8268], ["O", 0.0404, 0.9188, 0.8216], ["O", 0.1273, 0.8215, 0.9661], ["Nb", 0.97, 0.3197, 0.6395], ["O", 0.0039, 0.5111, 0.9658], ["O", 0.0344, 0.5553, 0.7683], ["Nd", 0.5776, 0.264, 0.6557], ["Nb", 0.2818, 0.8201, 0.8973], ["O", 0.0362, 0.7019, 0.6585], ["O", 0.0192, 0.9981, 0.6104], ["O", 0.9354, 0.8487, 0.9251], ["O", 0.421, 0.7001, 0.8338], ["Nb", 0.8296, 0.3721, 0.8985], ["Nb", 0.6639, 0.9825, 0.877], ["O", 0.984, 0.3742, 0.9166], ["O", 0.6259, 0.0362, 0.6613], ["O", 0.7108, 0.6689, 0.8343]]}, "structure_after_r2scan": {"lattice_angstrom": [[9.228, 5.328, 0.0], [-9.228, 5.328, 0.0], [0.0, 0.0, 47.563]], "sites_fractional": [["Si", 0.0024, 0.4992, 0.576], ["Si", 0.1636, 0.8303, 0.5755], ["Si", 0.0032, 0.0002, 0.5763], ["Si", 0.1673, 0.3322, 0.5764], ["Si", 0.3338, 0.669, 0.5754], ["Si", 0.3333, 0.1686, 0.576], ["Si", 0.5027, 0.5037, 0.5761], ["Si", 0.6656, 0.8359, 0.5765], ["Si", 0.5005, 0.9998, 0.5759], ["Si", 0.6662, 0.3334, 0.578], ["Si", 0.833, 0.67, 0.5761], ["Si", 0.835, 0.1695, 0.5761], ["C", 0.1665, 0.6664, 0.5624], ["C", 0.3323, 0.9996, 0.5638], ["C", 0.1669, 0.1672, 0.5627], ["C", 0.3335, 0.5007, 0.5637], ["C", 0.5002, 0.834, 0.5624], ["C", 0.501, 0.3351, 0.5635], ["C", 0.6677, 0.67, 0.5628], ["C", 0.8351, 0.0015, 0.5641], ["C", 0.6673, 0.1675, 0.5634], ["C", 0.8346, 0.5016, 0.5644], ["C", 0.0001, 0.8336, 0.5625], ["C", 0.0017, 0.3339, 0.5628], ["Si", 0.1664, 0.6664, 0.523], ["Si", 0.333, 0.9998, 0.5235], ["Si", 0.1665, 0.1668, 0.5232], ["Si", 0.3332, 0.4998, 0.5235], ["Si", 0.5002, 0.8333, 0.5231], ["Si", 0.5003, 0.3337, 0.5237], ["Si", 0.6668, 0.6673, 0.5233], ["Si", 0.8336, 0.0001, 0.5237], ["Si", 0.6668, 0.1669, 0.5236], ["Si", 0.8334, 0.5002, 0.5239], ["Si", 0.9999, 0.8333, 0.5231], ["Si", 0.0003, 0.3333, 0.5232], ["C", 0.1667, 0.5, 0.5101], ["C", 0.3333, 0.8333, 0.5101], ["C", 0.1667, 1.0, 0.5101], ["C", 0.3333, 0.3333, 0.5101], ["C", 0.5, 0.6667, 0.5101], ["C", 0.5, 0.1667, 0.5101], ["C", 0.6667, 0.5, 0.5101], ["C", 0.8333, 0.8333, 0.5101], ["C", 0.6667, 1.0, 0.5101], ["C", 0.8333, 0.3333, 0.5101], ["C", 0.0, 0.6667, 0.5101], ["C", 0.0, 0.1667, 0.5101], ["Si", 0.1667, 0.5, 0.4703], ["Si", 0.3333, 0.8333, 0.4703], ["Si", 0.1667, 1.0, 0.4703], ["Si", 0.3333, 0.3333, 0.4703], ["Si", 0.5, 0.6667, 0.4703], ["Si", 0.5, 0.1667, 0.4703], ["Si", 0.6667, 0.5, 0.4703], ["Si", 0.8333, 0.8333, 0.4703], ["Si", 0.6667, 1.0, 0.4703], ["Si", 0.8333, 0.3333, 0.4703], ["Si", 0.0, 0.6667, 0.4703], ["Si", 0.0, 0.1667, 0.4703], ["C", 0.1667, 0.6667, 0.457], ["C", 0.3333, 0.0, 0.457], ["C", 0.1667, 0.1667, 0.457], ["C", 0.3333, 0.5, 0.457], ["C", 0.5, 0.8333, 0.457], ["C", 0.5, 0.3333, 0.457], ["C", 0.6667, 0.6667, 0.457], ["C", 0.8333, 0.0, 0.457], ["C", 0.6667, 0.1667, 0.457], ["C", 0.8333, 0.5, 0.457], ["C", 0.0, 0.8333, 0.457], ["C", 0.0, 0.3333, 0.457], ["Si", 0.1667, 0.6667, 0.4173], ["Si", 0.3333, 0.0, 0.4173], ["Si", 0.1667, 0.1667, 0.4173], ["Si", 0.3333, 0.5, 0.4173], ["Si", 0.5, 0.8333, 0.4173], ["Si", 0.5, 0.3333, 0.4173], ["Si", 0.6667, 0.6667, 0.4173], ["Si", 0.8333, 0.0, 0.4173], ["Si", 0.6667, 0.1667, 0.4173], ["Si", 0.8333, 0.5, 0.4173], ["Si", 0.0, 0.8333, 0.4173], ["Si", 0.0, 0.3333, 0.4173], ["C", 1.0, 0.5, 0.4042], ["C", 0.1667, 0.8333, 0.4042], ["C", 0.0, 0.0, 0.4042], ["C", 0.1667, 0.3333, 0.4042], ["C", 0.3333, 0.6667, 0.4042], ["C", 0.3333, 0.1667, 0.4042], ["C", 0.5, 0.5, 0.4042], ["C", 0.6667, 0.8333, 0.4042], ["C", 0.5, 1.0, 0.4042], ["C", 0.6667, 0.3333, 0.4042], ["C", 0.8333, 0.6667, 0.4042], ["C", 0.8333, 0.1667, 0.4042], ["Si", 1.0, 0.5, 0.3644], ["Si", 0.1667, 0.8333, 0.3644], ["Si", 0.0, 0.0, 0.3644], ["Si", 0.1667, 0.3333, 0.3644], ["Si", 0.3333, 0.6667, 0.3644], ["Si", 0.3333, 0.1667, 0.3644], ["Si", 0.5, 0.5, 0.3644], ["Si", 0.6667, 0.8333, 0.3644], ["Si", 0.5, 1.0, 0.3644], ["Si", 0.6667, 0.3333, 0.3644], ["Si", 0.8333, 0.6667, 0.3644], ["Si", 0.8333, 0.1667, 0.3644], ["C", 0.1667, 0.6667, 0.3512], ["C", 0.3333, 0.0, 0.3512], ["C", 0.1667, 0.1667, 0.3512], ["C", 0.3333, 0.5, 0.3512], ["C", 0.5, 0.8333, 0.3512], ["C", 0.5, 0.3333, 0.3512], ["C", 0.6667, 0.6667, 0.3512], ["C", 0.8333, 0.0, 0.3512], ["C", 0.6667, 0.1667, 0.3512], ["C", 0.8333, 0.5, 0.3512], ["C", 0.0, 0.8333, 0.3512], ["C", 0.0, 0.3333, 0.3512], ["H", 0.1667, 0.6667, 0.3287], ["H", 0.3333, 0.0, 0.3287], ["H", 0.1667, 0.1667, 0.3287], ["H", 0.3333, 0.5, 0.3287], ["H", 0.5, 0.8333, 0.3287], ["H", 0.5, 0.3333, 0.3287], ["H", 0.6667, 0.6667, 0.3287], ["H", 0.8333, 0.0, 0.3287], ["H", 0.6667, 0.1667, 0.3287], ["H", 0.8333, 0.5, 0.3287], ["H", 0.0, 0.8333, 0.3287], ["H", 0.0, 0.3333, 0.3287], ["Si", 0.9991, 0.5006, 0.0], ["Si", 0.1622, 0.8313, 0.0001], ["Si", 0.0011, 0.0003, 0.0015], ["Si", 0.1646, 0.3342, 0.0001], ["Si", 0.3287, 0.6641, 0.9999], ["Si", 0.3357, 0.1657, 0.9989], ["Si", 0.4972, 0.4979, 0.9998], ["Si", 0.666, 0.8306, 0.001], ["Si", 0.4992, 0.0013, 0.9984], ["Si", 0.6652, 0.3305, 0.9995], ["Si", 0.8317, 0.6641, 0.0012], ["Si", 0.8318, 0.1614, 1.0], ["C", 0.165, 0.6666, 0.0136], ["C", 0.3315, 0.9978, 0.0124], ["C", 0.1691, 0.1684, 0.0122], ["C", 0.3319, 0.4991, 0.0132], ["C", 0.4984, 0.8327, 0.0116], ["C", 0.4997, 0.3327, 0.0128], ["C", 0.6643, 0.6639, 0.0131], ["C", 0.8324, 0.9974, 0.0141], ["C", 0.6668, 0.1647, 0.0127], ["C", 0.8315, 0.4971, 0.013], ["C", 0.9977, 0.8325, 0.0139], ["C", 0.9968, 0.3312, 0.0127], ["Si", 0.1664, 0.6667, 0.0529], ["Si", 0.3331, 0.9995, 0.0524], ["Si", 0.1678, 0.1674, 0.0526], ["Si", 0.3329, 0.4996, 0.0528], ["Si", 0.4994, 0.8334, 0.0524], ["Si", 0.4999, 0.3331, 0.0526], ["Si", 0.6661, 0.666, 0.053], ["Si", 0.833, 0.9994, 0.0534], ["Si", 0.6668, 0.1663, 0.0525], ["Si", 0.8329, 0.499, 0.0528], ["Si", 0.9996, 0.8331, 0.0532], ["Si", 0.999, 0.3329, 0.0527], ["C", 0.1667, 0.5, 0.0661], ["C", 0.3333, 0.8333, 0.0661], ["C", 0.1667, 1.0, 0.0661], ["C", 0.3333, 0.3333, 0.0661], ["C", 0.5, 0.6667, 0.0661], ["C", 0.5, 0.1667, 0.0661], ["C", 0.6667, 0.5, 0.0661], ["C", 0.8333, 0.8333, 0.0661], ["C", 0.6667, 1.0, 0.0661], ["C", 0.8333, 0.3333, 0.0661], ["C", 0.0, 0.6667, 0.0661], ["C", 0.0, 0.1667, 0.0661], ["Si", 0.1667, 0.5, 0.1059], ["Si", 0.3333, 0.8333, 0.1059], ["Si", 0.1667, 1.0, 0.1059], ["Si", 0.3333, 0.3333, 0.1059], ["Si", 0.5, 0.6667, 0.1059], ["Si", 0.5, 0.1667, 0.1059], ["Si", 0.6667, 0.5, 0.1059], ["Si", 0.8333, 0.8333, 0.1059], ["Si", 0.6667, 1.0, 0.1059], ["Si", 0.8333, 0.3333, 0.1059], ["Si", 0.0, 0.6667, 0.1059], ["Si", 0.0, 0.1667, 0.1059], ["C", 0.1667, 0.6667, 0.1191], ["C", 0.3333, 0.0, 0.1191], ["C", 0.1667, 0.1667, 0.1191], ["C", 0.3333, 0.5, 0.1191], ["C", 0.5, 0.8333, 0.1191], ["C", 0.5, 0.3333, 0.1191], ["C", 0.6667, 0.6667, 0.1191], ["C", 0.8333, 0.0, 0.1191], ["C", 0.6667, 0.1667, 0.1191], ["C", 0.8333, 0.5, 0.1191], ["C", 0.0, 0.8333, 0.1191], ["C", 0.0, 0.3333, 0.1191], ["Si", 0.1667, 0.6667, 0.1588], ["Si", 0.3333, 0.0, 0.1588], ["Si", 0.1667, 0.1667, 0.1588], ["Si", 0.3333, 0.5, 0.1588], ["Si", 0.5, 0.8333, 0.1588], ["Si", 0.5, 0.3333, 0.1588], ["Si", 0.6667, 0.6667, 0.1588], ["Si", 0.8333, 0.0, 0.1588], ["Si", 0.6667, 0.1667, 0.1588], ["Si", 0.8333, 0.5, 0.1588], ["Si", 0.0, 0.8333, 0.1588], ["Si", 0.0, 0.3333, 0.1588], ["C", 1.0, 0.5, 0.1719], ["C", 0.1667, 0.8333, 0.1719], ["C", 0.0, 0.0, 0.1719], ["C", 0.1667, 0.3333, 0.1719], ["C", 0.3333, 0.6667, 0.1719], ["C", 0.3333, 0.1667, 0.1719], ["C", 0.5, 0.5, 0.1719], ["C", 0.6667, 0.8333, 0.1719], ["C", 0.5, 1.0, 0.1719], ["C", 0.6667, 0.3333, 0.1719], ["C", 0.8333, 0.6667, 0.1719], ["C", 0.8333, 0.1667, 0.1719], ["Si", 1.0, 0.5, 0.2117], ["Si", 0.1667, 0.8333, 0.2117], ["Si", 0.0, 0.0, 0.2117], ["Si", 0.1667, 0.3333, 0.2117], ["Si", 0.3333, 0.6667, 0.2117], ["Si", 0.3333, 0.1667, 0.2117], ["Si", 0.5, 0.5, 0.2117], ["Si", 0.6667, 0.8333, 0.2117], ["Si", 0.5, 1.0, 0.2117], ["Si", 0.6667, 0.3333, 0.2117], ["Si", 0.8333, 0.6667, 0.2117], ["Si", 0.8333, 0.1667, 0.2117], ["C", 0.1667, 0.6667, 0.225], ["C", 0.3333, 0.0, 0.225], ["C", 0.1667, 0.1667, 0.225], ["C", 0.3333, 0.5, 0.225], ["C", 0.5, 0.8333, 0.225], ["C", 0.5, 0.3333, 0.225], ["C", 0.6667, 0.6667, 0.225], ["C", 0.8333, 0.0, 0.225], ["C", 0.6667, 0.1667, 0.225], ["C", 0.8333, 0.5, 0.225], ["C", 0.0, 0.8333, 0.225], ["C", 0.0, 0.3333, 0.225], ["H", 0.1667, 0.6667, 0.2475], ["H", 0.3333, 0.0, 0.2475], ["H", 0.1667, 0.1667, 0.2475], ["H", 0.3333, 0.5, 0.2475], ["H", 0.5, 0.8333, 0.2475], ["H", 0.5, 0.3333, 0.2475], ["H", 0.6667, 0.6667, 0.2475], ["H", 0.8333, 0.0, 0.2475], ["H", 0.6667, 0.1667, 0.2475], ["H", 0.8333, 0.5, 0.2475], ["H", 0.0, 0.8333, 0.2475], ["H", 0.0, 0.3333, 0.2475], ["O", 0.5432, 0.7235, 0.6581], ["Nb", 0.1104, 0.6367, 0.8434], ["Nb", 0.3226, 0.516, 0.8548], ["O", 0.6529, 0.3153, 0.9652], ["Nb", 0.9901, 0.2728, 0.839], ["O", 0.3275, 0.6815, 0.61], ["O", 0.6968, 0.8932, 0.8027], ["O", 0.8233, 0.1962, 0.8651], ["O", 0.5038, 0.8666, 0.893], ["O", 0.8322, 0.1324, 0.9652], ["O", 0.626, 0.363, 0.7029], ["O", 0.1653, 0.6875, 0.9227], ["O", 0.3381, 0.8155, 0.6567], ["O", 0.8276, 0.3349, 0.7304], ["O", 0.7559, 0.8823, 0.8579], ["Nb", 0.5974, 0.4861, 0.8451], ["O", 0.1675, 0.804, 0.8699], ["Nb", 0.9969, 0.8389, 0.6392], ["O", 0.1557, 0.35, 0.9655], ["O", 0.8365, 0.813, 0.6569], ["O", 0.1615, 0.3208, 0.6112], ["Nb", 0.3983, 0.3484, 0.7864], ["O", 0.8619, 0.7721, 0.7868], ["Nb", 0.2065, 0.1906, 0.6396], ["O", 0.0461, 0.2125, 0.6575], ["O", 0.4798, 0.504, 0.8745], ["O", 0.681, 0.8368, 0.9658], ["O", 0.5871, 0.0011, 0.8419], ["O", 0.2124, 0.5722, 0.7232], ["Nb", 0.2293, 0.9514, 0.8005], ["O", 0.5044, 0.0221, 0.9642], ["O", 0.6819, 0.3872, 0.8614], ["O", 0.6556, 0.8375, 0.6112], ["O", 0.9825, 0.6374, 0.8174], ["O", 0.547, 0.3508, 0.8136], ["O", 0.137, 0.5073, 0.6589], ["Nb", 0.4839, 0.859, 0.8094], ["O", 0.6615, 0.5175, 0.6581], ["O", 0.3607, 0.286, 0.6608], ["O", 0.4612, 0.0325, 0.7985], ["O", 0.7769, 0.4579, 0.7807], ["Nb", 0.9821, 0.7137, 0.9392], ["Nb", 0.6496, 0.6524, 0.6387], ["O", 0.0231, 0.496, 0.6109], ["Nb", 0.8378, 0.9794, 0.9457], ["O", 0.6486, 0.6648, 0.918], ["Nb", 0.1626, 0.4966, 0.9417], ["Nb", 0.8435, 0.8746, 0.8187], ["O", 0.4919, 0.4994, 0.9654], ["O", 0.136, 0.8442, 0.7705], ["O", 0.8777, 0.6056, 0.7348], ["O", 0.5172, 0.5245, 0.6103], ["Nd", 0.9975, 0.5146, 0.699], ["O", 0.501, 0.9902, 0.6101], ["Nb", 0.2451, 0.5792, 0.7605], ["Nb", 0.5055, 0.175, 0.9397], ["O", 0.4982, 0.3292, 0.9189], ["Nb", 0.9322, 0.6404, 0.777], ["O", 0.8325, 0.6921, 0.6107], ["Nb", 0.1825, 0.672, 0.6371], ["Nb", 0.5323, 0.8856, 0.6405], ["O", 0.0002, 0.0091, 0.9669], ["Nb", 0.7102, 0.4088, 0.7367], ["O", 0.1416, 0.8056, 0.6104], ["O", 0.521, 0.372, 0.7575], ["O", 0.2833, 0.4274, 0.771], ["O", 0.3555, 0.1676, 0.9646], ["O", 0.3119, 0.506, 0.9181], ["O", 0.8507, 0.1873, 0.6108], ["O", 0.1687, 0.3308, 0.8621], ["O", 0.4095, 0.4597, 0.8229], ["O", 0.2688, 0.639, 0.8731], ["O", 0.8374, 0.662, 0.9669], ["Nb", 0.4926, 0.5037, 0.9253], ["O", 0.8108, 0.0219, 0.9093], ["O", 0.3251, 0.1719, 0.6103], ["O", 0.665, 0.3304, 0.6115], ["O", 0.899, 0.2995, 0.8096], ["O", 0.9686, 0.4674, 0.8628], ["O", 0.8633, 0.5397, 0.9138], ["O", 0.2801, 0.1535, 0.7891], ["O", 0.1431, 0.0033, 0.6572], ["Nd", 0.6696, 0.2311, 0.8214], ["O", 0.3087, 0.6465, 0.9659], ["O", 0.8557, 0.3401, 0.6636], ["O", 0.6737, 0.2137, 0.9117], ["O", 0.3651, 0.0034, 0.9138], ["O", 0.4065, 0.7529, 0.7735], ["O", 0.9588, 0.0934, 0.827], ["O", 0.273, 0.8054, 0.8195], ["O", 0.164, 0.5008, 0.8262], ["O", 0.0763, 0.931, 0.8214], ["O", 0.1359, 0.8233, 0.9661], ["Nb", 0.9764, 0.3173, 0.6387], ["O", 0.0097, 0.5104, 0.9656], ["O", 0.0761, 0.5701, 0.7716], ["Nd", 0.5886, 0.2712, 0.6552], ["Nb", 0.3018, 0.8242, 0.8976], ["O", 0.0333, 0.6939, 0.6588], ["O", 0.0201, 0.9956, 0.6107], ["O", 0.9582, 0.8483, 0.9232], ["O", 0.4479, 0.709, 0.8323], ["Nb", 0.8408, 0.375, 0.897], ["Nb", 0.6861, 0.982, 0.8758], ["O", 0.9951, 0.3775, 0.9161], ["O", 0.6238, 0.0426, 0.6611], ["O", 0.7378, 0.6666, 0.8344]]}, "definitions": "The barrier for holes is the channel's valence edge less the insulator's, and that for electrons is the insulator's conduction edge less the channel's. By our own rule, the glass's valence edge passes over one filled level for every 20 anions, which in oxides usually puts it 0.2 to 0.7 eV under the highest, and with nitrogen can put it further. Its conduction edge passes over up to as many empty levels that are spread over fewer than ten atoms.", "run_times": ["r²SCAN and HSE06 on the channel's crystal in our DFT code (8 atoms): 8 s on 16 vCPUs (Intel Xeon).", "melt, quench and vibrations of the glass with PET-MAD, 6 runs (102 atoms): 1,834 to 2,018 s each on 4 vCPUs (AMD EPYC).", "r²SCAN relaxation of the glass in our DFT code, 6 runs (102 atoms): 202 to 1,557 s each on 16 vCPUs (AMD EPYC, Intel Xeon).", "levels of the glass in our DFT code, once with HSE06 and twice with dielectric-dependent PBE0, 6 runs (102 atoms): 469 to 1,595 s each on 16 vCPUs (AMD EPYC, Intel Xeon).", "melt and quench of the insulator on the channel with PET-MAD, 10 runs (275 atoms): 1,355 to 1,868 s each on 16 vCPUs (AMD EPYC).", "r²SCAN relaxation of the stack in our DFT code, 10 runs (371 atoms): 282 to 1,020 s each on 16 vCPUs (AMD EPYC, Intel Xeon)."]}